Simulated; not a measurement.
{"formula": "Pd6PtIn", "space_group": "C2/m", "property": "orbital make-up of the electronic states", "method": {"name": "r²SCAN, with Löwdin's projections of the states", "program": "our DFT code", "known_error": "In our tests on 61 crystals, our DFT code and VASP agreed within 0.05 eV on a centre and 1 point on a share nine times in ten, but another choice of orbitals often changes a share by 10 to 60% of itself, and typically moves a centre by 0.1 eV, or by 0.3 for an early metal's d and 0.7 for a metal's p."}, "notes": ["Our DFT code projects the states on free atoms' orbitals, made orthogonal by Löwdin's method, and our own script averages over energy, so counts and shares are approximate.", "A shell's centre is the mean energy of the middle 80% of its filled states, over all its element's atoms, and its marks are the means around their 10% and 90% points. Its count includes its share of the bonds, so a formally empty shell has one too.", "Energies are from the Fermi level, and states are counted down to −12 eV, or −17 for In 5s and In 5p. A shell may have gaps between its marks, so its centre is a mean and needn't be a level. Weight in a distant band can pull a mark far out, and the centre too.", "Densities of states are of both spins, and are converged to about 5%, except beside narrow peaks and in dips. Those at the Fermi level are averaged over about 0.1 eV, so beside a steep edge they take in its tail.", "The rest of the states lies in shells that aren't named, such as most elements' outer s, or in no orbital, as between the atoms. Most metals' empty p shells aren't projected on, so their neighbours' counts and shares take in part of that weight.", "These states are calculated without spin–orbit coupling, which would split In 5p and Pt 5d."], "structure": {"cell": {"a": 8.762, "b": 3.965, "c": 8.009, "beta": 117.33}, "sites": [["Pd", "4i", 0.2487, 0, 0.3715], ["Pd", "4i", 0.2518, 0, 0.8774], ["Pd", "4i", 0.4999, 0, 0.752], ["Pt", "2a", 0, 0, 0], ["In", "2c", 0, 0, 0.5]], "relaxed_in": "r²SCAN", "starting_structure": "a calculated one from the Alexandria database"}, "values": {"filled_shells": {"Pd 4d": {"electrons_per_atom": 9.3, "centre_eV": -2.52, "lower_mark_eV": -4.6, "upper_mark_eV": -0.6}, "Pt 5d": {"electrons_per_atom": 9.0, "centre_eV": -2.76, "lower_mark_eV": -4.9, "upper_mark_eV": -0.4}, "In 5s": {"electrons_per_atom": 1.1, "centre_eV": -6.39, "lower_mark_eV": -7.8, "upper_mark_eV": -2.1}, "In 5p": {"electrons_per_atom": 1.9, "centre_eV": -3.6, "lower_mark_eV": -5.5, "upper_mark_eV": -1.1}}, "states_at_the_fermi_level_per_eV_per_atom": 0.98, "mean_states_per_eV_per_atom_in_ranges_from_the_fermi_level": {"−1.5 to 0 eV": 1.62, "−0.3 to 0 eV": 1.52, "0 to 0.3 eV": 0.68, "0 to 1.5 eV": 0.38}, "shares_at_the_fermi_level_percent": {"Pd 4d": 72, "Pt 5d": 19, "In 5p": 3, "In 5s": 1, "the rest": 6}, "states_at_the_fermi_level_per_eV_per_atom_of_its_element": {"Pd 4d": 0.93, "Pt 5d": 1.51, "In 5s": 0.049, "In 5p": 0.22}}, "ground_state": {"method": "r²SCAN", "program": "our DFT code", "energy_above_hull_meV_per_atom": 8, "magnetic_order": "none"}, "notes_on_the_results": {"notes": ["Within 1.5 eV of the Fermi level the density of states, per eV and atom and averaged over about 0.1 eV, is highest (2.02) at the lower end of that range. Within 1.5 eV of the Fermi level it is lowest (0.25) at the upper end of that range."]}, "run_times": {"this_property": ["Our DFT code, r²SCAN single point with density of states (8 atoms, 10×10×10 k-mesh, 19×19×19 k-mesh for the density of states): 86 s on 16 vCPUs (AMD EPYC)."]}}